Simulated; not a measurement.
{"formula": "N2TeS2", "space_group": "C2/m", "property": "relaxed structure and formation energy", "method": {"name": "r²SCAN+rVV10", "program": "dft", "known_error": "On layered crystals in our tests, it missed measured formation enthalpies by 0.08 eV per atom and volumes by 1.9% on average. Its competing phases and elements may have used any of our builds. Put on one zero, their energies agreed within 0.13 meV per atom in nine of ten, but about one magnetic run in fifty ended in another state."}, "notes": ["A learned potential took the relaxation's first steps, and DFT finished it. No distortion of lower symmetry was looked for, except any that an order of spins or orbitals brings, so the crystal may be unstable against one.", "The values with spin–orbit coupling rest on a further run, with no atom moved. All the others leave it out.", "The hull is built from a list of measured and predicted phases of these elements, in the same method. Most of those were relaxed by a learned potential and then loosely by DFT, which in a few left the potential's cell as it was.", "Our list of phases has no other structure of this formula, so none was compared.", "Without spin–orbit coupling, a narrow gap in r²SCAN+rVV10 of a compound of Sb, Te, Hg or Tl can be too wide as well as too narrow."], "values": {"formation_energy_eV_per_atom": 0.05, "energy_above_hull_meV_per_atom": 68, "cohesive_energy_eV_per_atom": 3.6, "band_gap_eV": 0.76, "gap_is_direct": false, "least_direct_gap_eV": 1.46, "density_g_per_cm3": 3.1, "volume_Å3_per_atom": 23.53, "magnetic_order": "none", "formation_energy_with_spin_orbit_eV_per_atom": 0.058, "band_gap_with_spin_orbit_eV": 0.67, "least_direct_gap_with_spin_orbit_eV": 1.37, "dimensions_of_bonding": 2, "is_polar": false, "nearest_neighbours_Å": {"N–N": 1.09, "Te–S": 2.68}, "neighbours": {"N": "1 N at 1.09 Å", "Te": "6 S at 2.68 Å [TeS₆ octahedron]", "S": "3 Te at 2.68 Å"}, "lowest_mixture_of_other_formulas": [{"formula": "N2", "space_group": "P4_2/mnm", "share_of_atoms": 0.4, "formation_energy_eV_per_atom": -0.047, "structure_is_from": "the Materials Project"}, {"formula": "S", "share_of_atoms": 0.4}, {"formula": "Te", "share_of_atoms": 0.2}], "energy_above_that_mixture_meV_per_atom": 68}, "structure": {"cell": {"a": 6.567, "b": 3.785, "c": 10.066, "beta": 109.91}, "sites": [["N", "4i", 0.4575, 0, 0.5382], ["Te", "2a", 0, 0, 0], ["S", "4i", 0.248, 0, 0.8368]], "relaxed_in": "r²SCAN+rVV10", "before_relaxation": {"source": "a calculated one from the Alexandria database", "space_group": "C2/m", "cell": {"a": 6.639, "b": 3.826, "c": 11.232, "beta": 104.18}, "sites": [["N", "4i", 0.4656, 0, 0.5405], ["Te", "2a", 0, 0, 0], ["S", "4i", 0.2745, 0, 0.8584]]}}, "notes_on_the_results": {"notes": ["Through its 6 S, Te shares edges with 6 Te. That count leaves out N.", "The strongest bonds, judged by their lengths, form layers and separate N₂ groups, and the shortest contact between those is N–N at 3.19 Å. That joins two of one kind of part, and not parts of different kinds.", "The formation energy is relative to N₂ molecules, trigonal Te and orthorhombic S₈.", "No moments survive from a start with parallel spins.", "The band gap is indirect, from a point near k = (0.33, 0.1, 0.2) to the zone-boundary point k = (0, 0, 0.5). The least direct gap lies at the zone-boundary point k = (0, 0, 0.5). Here k is in the reciprocal axes of the conventional cell."]}, "run_times": {"relaxation_and_ground_state": ["The learned potential PET-MAD, first guess at the structure, which DFT may not use (5 atoms): 14 s on 4 vCPUs (AMD EPYC).", "r²SCAN+rVV10 single point, 2 runs (5 atoms): 6 s (120 k-points) and 8 s (72 k-points, spin-polarised) on 4 vCPUs (AMD EPYC).", "r²SCAN+rVV10 relaxation, 3 runs (5 atoms): from 7 s (192 k-points, 4 steps) to 10 s (400 k-points, 5 steps) on 16 vCPUs (AMD EPYC), summing to 27 s.", "r²SCAN+rVV10 single point with band energies (5 atoms, 192 k-points, bands at 288 k-points): 6 s on 16 vCPUs (AMD EPYC).", "r²SCAN+rVV10 single point with band energies, 2 runs (5 atoms, 192 k-points): 7 s (bands at 102 k-points) and 10 s (bands at 45 k-points) on 4 vCPUs (AMD EPYC).", "r²SCAN+rVV10+SOC single point with band energies (5 atoms, 120 k-points, bands at 12 k-points): 7 s on 16 vCPUs (AMD EPYC).", "Together these used 14 vCPU-minutes."]}}